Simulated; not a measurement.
{"title": "First ligand exchange, on hydroxylated monoclinic ZrO₂(-111), with 4.5 bridging OH per nm²: Zr(MeCp)₂Me(OMe) binds at O–H and loses Me as CH₄", "sort": "first ligand exchange", "process": "Steps of this sort occur in a precursor's half-cycle of atomic layer deposition. These molecules and this surface are one of many combinations that were calculated for comparison, and need not be a working process.", "equation": "O–H* + Zr(MeCp)₂Me(OMe) → O–Zr(MeCp)₂(OMe)* + CH₄", "notation": "A star marks what is bound to the surface. MeCp is methylcyclopentadienyl, Me is methyl and OMe is methoxo.", "surface": "hydroxylated monoclinic ZrO₂(-111), with 4.5 bridging OH per nm²", "molecules": ["Zr(MeCp)₂Me(OMe), methoxo(methyl)bis(methylcyclopentadienyl)zirconium", "CH₄, methane"], "series": [{"series": "on several surfaces: Zr(MeCp)₂Me(OMe) binds at X–H and loses Me as CH₄", "what_changes": "the surface", "here": "hydroxylated monoclinic ZrO₂(-111), with 4.5 bridging OH per nm²"}, {"series": "on hydroxylated monoclinic ZrO₂(-111), with 4.5 bridging OH per nm²: a precursor of Zr binds at O–H and loses Me as CH₄", "what_changes": "the rest of the precursor", "here": "Zr(MeCp)₂Me(OMe)"}, {"series": "on hydroxylated monoclinic ZrO₂(-111), with 4.5 bridging OH per nm²: Zr(MeCp)₂Me(OMe) binds at O–H and loses L as HL", "what_changes": "which ligand L reacts", "here": "Me"}], "method": {"slab": "The slab was cut from the bulk crystal, with 3 trilayers, of which the lowest is held. Water was split on it, at places that were sought with the learned potential PET-MAD and ranked in r²SCAN+rVV10. Its back has the same ending, which is held too. The cell has r²SCAN+rVV10's own lattice constants. Every OH bridges two Zr, whereas half of those on the like face of HfO₂ are terminal, so the two differ in their sites as well as their cation. For this record DFT relaxed all but the 45 held atoms of the slab's 126 (Zr₃₆H₁₂O₇₈), in a periodic cell of 11.97 by 12.18 Å at 114° (1.33 nm²) that is 30 Å high. Any DFT that went into making the slab beforehand, as for its lattice constants, was done in our DFT code, another plane-wave PAW code.", "dft": "Plane-wave PAW DFT in VASP 6.6.1, with a cutoff of 500 eV, the Γ point alone, Gaussian smearing of 0.01 eV and a dipole correction. Each gas is one molecule in a box, at the same cutoff. The PAW datasets are VASP's C_GW_new, H_GW, O_GW_new and Zr_sv_GW, whose projectors are applied in real space on slabs. Structures were converged on r²SCAN+rVV10's own forces, to 0.03 eV/Å unless a doubt says otherwise, by our optimiser, in which a learned potential only chooses the next point. Each energy is then a single point from a fresh start, with its total moment held at a whole number. Where a closed shell on a slab had orbitals that polarise easily, or a narrow gap, a start with opposed moments was tried too, and a triplet if that won, if the gap was narrow or, in r²SCAN+rVV10, if one atom had filled and empty levels close together. A molecule with a small gap was tried at other total moments. Other methods began from r²SCAN+rVV10's moments, and on a slab kept an open shell's total. The lowest state is given, and that search can miss a lower one. The values in HSE06-D3(BJ), rev-vdW-DF2 and RPBE are such single points on r²SCAN+rVV10's structures, and not those methods' own minima or saddles. RPBE has no dispersion term, so can put a state that dispersion binds, as it does a large adsorbed molecule, far too high. Short launches in RPBE start each run, seed its spins, and print the charges of r²SCAN+rVV10's orbitals, which they then hold still. Their energies and forces, of which VASP can warn, aren't used.", "search": "Paths were searched with the potential PET-MAD (PET-MAD-S 1.6, learned from r²SCAN without spin), with D3(BJ) added. From 11 choices of reacting atoms it relaxed 202 poses with the bonds half made, tried to climb from 32 of them to saddles, and drove the bonds from 20 other starts, and found 34 paths, repeats included. The choices were of these sorts: at an OH bonded to two Zr, with that group's own hydrogen; at an O atom bonded to three Zr, with the proton of a neighbour, an OH bonded to two Zr; at an OH bonded to two Zr, with that group's own hydrogen, from a start that also touches an O atom bonded to three Zr. A second learned potential made 183 further searches for saddles and relaxed 200 poses of the adsorbed gas. The path that is given began as the second potential's proposal. 6 of the lowest paths were then tried in DFT. The record gives one that runs downhill from the gas if there is one, and otherwise the lowest, preferring those without side reactions. Each saddle has a negative curvature in DFT, and was followed down on both sides. A lower path, or another reaction altogether, may exist. Any barrier between the gas and the path's start wasn't searched for in DFT.", "zero_point_terms": "They are harmonic, from the vibrations of 12 atoms at and around the reacting bonds, with all the others held. Each is for r²SCAN+rVV10's own states, and needn't suit a method whose value is between others. None is given for a value whose free molecule isn't wholly among those atoms. DFT's are from central differences of 0.03 Å, which soften the turning of an X–H, so that a free H₂'s or HF's reads up to about 200i cm⁻¹. "}, "known_errors": ["This sort of step missed our check against measurements. Against 4 measured apparent activation energies, of silanes with silica's OH and of water with Al–CH₃, with zero-point terms added, r²SCAN+rVV10 was off by 0.27 eV on average (31% of their mean size), and too low in 2. On the same structures the error was 0.26 eV (30%) in HSE06-D3(BJ), 0.28 eV (33%) in rev-vdW-DF2, 0.48 eV (56%) in RPBE. Of 5 differences over 0.3 eV between those cases, r²SCAN+rVV10 had the right sign in 3, and was off by 0.45 eV (55%) on average. One reference was measured in supercritical CO₂, and one is our slope through two measured rates. No barrier of a metal precursor, or on a nitride, was checked. As a rough test of energies, one molecule's ligand exchanges in r²SCAN+rVV10 released this share of a whole cycle's measured heat, which includes the film's condensation: 72% for Al₂O₃. These checks, and any counts of repeated searches, are from calculations in our DFT code, another code. On our DFT code's structures for 81 cases, VASP's barriers and energies differed from that code's by a mean 0.016 eV in r²SCAN+rVV10 (1.4% of their mean size), by 0.009 eV or less in HSE06-D3(BJ) and RPBE (under 1%), and by 0.031 eV in rev-vdW-DF2 (3%). In the 38 quickest of 64 cases that were repeated whole, r²SCAN+rVV10's values differed by a median 0.013 eV (1%). But three of those searches ended with another path or site, and had values up to fourfold, or 1.5 eV, apart.", "In 97 random steps of this kind, searched with one potential, a second search with twice the tries found a path more than 0.1 eV lower, or one with no barrier, in 16, where barriers averaged 0.9 eV. Three slower ones hadn't ended, and neither search can find a mechanism that wasn't among its routes.", "In our DFT code, a finer k-mesh moved barriers and reaction energies by under 0.01 eV on average (under 1%), and by 0.17 eV at most.", "Energies are electronic ones, extrapolated to no smearing, with no zero-point, thermal or entropy terms and no spin–orbit coupling. They hold for this slab and coverage, and the slab's size wasn't varied for this case."], "reacting_bonds": {"site_and_mechanism": "at an OH bonded to two Zr, with that group's own hydrogen, from a start that also touches an O atom bonded to three Zr (as the search began, since a pair that it drew together doesn't meet on the path)", "bonds_to_form": ["H126–C154", "Zr127–O118"], "bonds_to_break": ["O118–H126", "Zr127–C154"], "pairs_that_the_search_drew_together": ["Zr127–O112"]}, "outcome": "One saddle was found on the path.", "values": [{"quantity": "barrier", "definition": "The energy of the saddle less that of the adsorbed complex. The path itself starts 0.31 eV above the latter, and no barrier between those two was calculated.", "eV": {"r²SCAN+rVV10": 0.61, "HSE06-D3(BJ)": 0.7, "rev-vdW-DF2": 0.58, "RPBE": 0.66}, "agreement": "The slab's 3 methods with dispersion span 0.12 eV, or 20% of r²SCAN+rVV10's value.", "zero_point_term_to_add_eV": {"r²SCAN+rVV10": -0.14}}, {"quantity": "saddle's energy from the gas", "definition": "The energy of the saddle less that of the reactants apart. It's negative where the saddle lies below the gas's level.", "eV": {"r²SCAN+rVV10": -1.2, "HSE06-D3(BJ)": -1.35, "rev-vdW-DF2": -0.86, "RPBE": 1.68}, "agreement": "The slab's 3 methods with dispersion agree on the sign, and span 0.49 eV, or 41% of r²SCAN+rVV10's value. RPBE, without dispersion, has the opposite sign to r²SCAN+rVV10."}, {"quantity": "reverse barrier", "definition": "The energy of the saddle less that of the path's end.", "eV": {"r²SCAN+rVV10": 1.9, "HSE06-D3(BJ)": 1.97, "rev-vdW-DF2": 1.87, "RPBE": 2.12}, "agreement": "The slab's 3 methods with dispersion span 0.10 eV, or 5% of r²SCAN+rVV10's value.", "zero_point_term_to_add_eV": {"r²SCAN+rVV10": -0.09}}, {"quantity": "largest rise", "definition": "Each method's own largest rise from one state to a later one, between the reactants and the products, among the states that it calculated. In r²SCAN+rVV10 it's from the adsorbed complex to the saddle.", "eV": {"r²SCAN+rVV10": 0.61, "HSE06-D3(BJ)": 0.7, "rev-vdW-DF2": 0.58, "RPBE": 1.68}, "agreement": "The slab's 3 methods with dispersion span 0.12 eV, or 20% of r²SCAN+rVV10's value.", "zero_point_term_to_add_eV": {"r²SCAN+rVV10": -0.14}}, {"quantity": "adsorption energy", "definition": "The energy of the adsorbed complex less that of the reactants apart. It's negative where the gas binds. The value includes a change of the surface's own, in which Zr103–O119 parted. Only places near the reacting sites were searched.", "eV": {"r²SCAN+rVV10": -1.8, "HSE06-D3(BJ)": -2.05, "rev-vdW-DF2": -1.44, "RPBE": 1.02}, "agreement": "The slab's 3 methods with dispersion agree on the sign, and span 0.61 eV, or 34% of r²SCAN+rVV10's value. RPBE, without dispersion, has the opposite sign to r²SCAN+rVV10."}, {"quantity": "reaction energy", "definition": "The energy of the products apart less that of the reactants apart. It's negative where the step releases energy. The surface after was relaxed from this path's end, and may not be in its lowest form.", "eV": {"r²SCAN+rVV10": -2.8, "HSE06-D3(BJ)": -2.98, "rev-vdW-DF2": -2.48, "RPBE": -0.67}, "agreement": "The slab's 3 methods with dispersion agree on the sign, and span 0.50 eV, or 18% of r²SCAN+rVV10's value. RPBE, without dispersion, has the same sign as r²SCAN+rVV10."}, {"quantity": "reaction energy to the lowest product found", "definition": "The same equation's energy, to the lowest product of a separate search over sites and conformers, which a learned potential proposed and DFT relaxed. No path to that product was calculated. This case's series take this value. Its route or site, before it relaxed: at an OH bonded to two Zr, with that group's own hydrogen. In it O118 is bonded to Zr127 and Zr98.", "eV": {"r²SCAN+rVV10": -3.0, "HSE06-D3(BJ)": -3.27, "rev-vdW-DF2": -2.71, "RPBE": -0.99}, "agreement": "The slab's 3 methods with dispersion agree on the sign, and span 0.56 eV, or 19% of r²SCAN+rVV10's value. RPBE, without dispersion, has the same sign as r²SCAN+rVV10."}, {"quantity": "reaction energy before anything leaves", "definition": "The energy of the path's end less that of the reactants apart.", "eV": {"r²SCAN+rVV10": -3.1, "HSE06-D3(BJ)": -3.31, "rev-vdW-DF2": -2.73, "RPBE": -0.45}, "agreement": "The slab's 3 methods with dispersion agree on the sign, and span 0.58 eV, or 19% of r²SCAN+rVV10's value. RPBE, without dispersion, has the same sign as r²SCAN+rVV10."}, {"quantity": "desorption energy of what leaves", "definition": "The energy of the products apart less that of the path's end. It includes the surface's relaxation afterwards, and no barrier to it was searched for.", "eV": {"r²SCAN+rVV10": 0.3, "HSE06-D3(BJ)": 0.33, "rev-vdW-DF2": 0.26, "RPBE": -0.23}, "agreement": "The slab's 3 methods with dispersion agree on the sign, and span 0.07 eV, or 23% of r²SCAN+rVV10's value. RPBE, without dispersion, has the opposite sign to r²SCAN+rVV10.", "zero_point_term_to_add_eV": {"r²SCAN+rVV10": -0.03}}], "rate_constants": {"about": "log₁₀ of rates in s⁻¹ over one saddle at one site, by harmonic transition-state theory. Each takes its method's energies, and r²SCAN+rVV10's quantum vibrations of the atoms that the zero-point terms cover, with those under 50 cm⁻¹ raised to that. The spread is that of the methods with dispersion. It isn't the whole error, since tunnelling, other paths, anharmonic motion and the other atoms' entropy are left out. None is given where a barrier is too low for the theory, or from a molecule that the method binds by under 3kT. They haven't been checked against measurements, and aren't rates of growth or etching.", "tables": [{"of": "From the adsorbed complex over the saddle. The molecule can desorb instead, so this doesn't rank gases by how readily they react.", "rates": [{"celsius": 100, "log10_per_second": {"r²SCAN+rVV10": 6.6, "HSE06-D3(BJ)": 5.4, "rev-vdW-DF2": 7.0, "RPBE": null}, "spread_in_decades": 1.6}, {"celsius": 200, "log10_per_second": {"r²SCAN+rVV10": 8.0, "HSE06-D3(BJ)": 7.0, "rev-vdW-DF2": 8.3, "RPBE": null}, "spread_in_decades": 1.3}, {"celsius": 300, "log10_per_second": {"r²SCAN+rVV10": 8.9, "HSE06-D3(BJ)": 8.1, "rev-vdW-DF2": 9.2, "RPBE": null}, "spread_in_decades": 1.1}, {"celsius": 400, "log10_per_second": {"r²SCAN+rVV10": 9.5, "HSE06-D3(BJ)": 8.9, "rev-vdW-DF2": 9.8, "RPBE": null}, "spread_in_decades": 0.9}]}, {"of": "Backwards from the path's end over the saddle. The molecule can desorb instead, so this doesn't rank gases by how readily they react.", "rates": [{"celsius": 100, "log10_per_second": {"r²SCAN+rVV10": -13.4, "HSE06-D3(BJ)": -14.3, "rev-vdW-DF2": -13.1, "RPBE": null}, "spread_in_decades": 1.2}, {"celsius": 200, "log10_per_second": {"r²SCAN+rVV10": -8.4, "HSE06-D3(BJ)": -9.1, "rev-vdW-DF2": -8.1, "RPBE": null}, "spread_in_decades": 1.0}, {"celsius": 300, "log10_per_second": {"r²SCAN+rVV10": -5.1, "HSE06-D3(BJ)": -5.7, "rev-vdW-DF2": -4.8, "RPBE": null}, "spread_in_decades": 0.9}, {"celsius": 400, "log10_per_second": {"r²SCAN+rVV10": -2.8, "HSE06-D3(BJ)": -3.3, "rev-vdW-DF2": -2.6, "RPBE": null}, "spread_in_decades": 0.7}]}]}, "notes": ["HSE06-D3(BJ)'s exact exchange is on VASP's coarser grid (PRECFOCK = Fast). "], "states": {"about": "All of these are r²SCAN+rVV10's, unless a key names another method. An atom's number is its place in the cell, and a bonded neighbour is any atom within about 1.3 times the sum of the covalent radii, which at a saddle can be a mere contact. Energies count from the surface before the step, with any arriving gas far away. An imaginary wavenumber is from DFT's curvature along a direction that the optimiser's model gave, so its size is roughly a lower limit. Stiff vibrations are the harmonic ones above 1300 cm⁻¹, of the atoms around the reacting bonds alone. A slab's gap and edges are those of the whole thin slab at its k-points, surface states and underside included, so they aren't the material's own. Where a molecule has no bound empty level, its LUMO is a state of its box. The dipole is the whole cell's, and is positive where its positive end is on top. Bader's charges are from VASP's smooth valence density, in basins that critic2 found, and in tests lay up to 0.23 e from those of our DFT code (about 6% of Si's, and 10% of H's). Bader's charges are left out where their basins were doubtful, and on a slab with covalent bonds between like atoms, where their signs can mislead. Hirshfeld's are on another scale, and are usually several times smaller. ", "in_order": [{"state": "the surface before the step", "is": "a minimum", "lengths_Å": {"O118–H126": 0.97}, "stiff_vibrations_per_cm": [3745], "bonded_neighbours_Å": {"O112": "Zr101 2.10, Zr91 2.10, Zr105 2.19", "O118": "H126 0.97, Zr98 2.19, Zr105 2.36", "H126": "O118 0.97"}, "bader_charges_e": {"O112": -1.32, "O118": -1.33, "H126": 0.63}, "hirshfeld_charges_e": {"O112": -0.51, "O118": -0.4, "H126": 0.12}, "gap_eV": {"r²SCAN+rVV10": 4.43, "HSE06-D3(BJ)": 5.54}, "band_edges_from_the_vacuum_eV": {"r²SCAN+rVV10": {"highest_filled": -6.53, "lowest_empty": -2.1}, "HSE06-D3(BJ)": {"highest_filled": -7.23, "lowest_empty": -1.69}}, "dipole_e_Å": -0.01}, {"state": "the arriving gas", "is": "a molecule of ZrC₁₄H₂₀O", "lengths_Å": {"Zr127–C154": 2.29}, "stiff_vibrations_per_cm": [1433, 1433, 2986, 3070, 3076], "bonded_neighbours_Å": {"Zr127": "O159 1.95, 11 C at 2.29 to 2.59", "C154": "H157 1.10, H156 1.10, H155 1.10, Zr127 2.29"}, "hirshfeld_charges_e": {"C154": -0.32}, "homo_lumo_gap_eV": {"r²SCAN+rVV10": 4.14, "HSE06-D3(BJ)": 4.94}}, {"state": "the adsorbed complex", "is": "a minimum off the path, the lowest that was found with the gas whole, which may lie at another site", "energy_eV": -1.8, "lengths_Å": {"Zr127–C154": 2.32, "O159–Zr103": 2.23, "Zr127–O119": 2.29}, "stiff_vibrations_per_cm": [1446, 1452, 2973, 3066, 3109, 3750], "bonded_neighbours_Å": {"Zr103": "O82 2.12, O114 2.18, O111 2.20, O86 2.21, O107 2.21, O117 2.23, O159 2.23", "O119": "H125 0.96, Zr97 2.14, Zr127 2.29", "Zr127": "O159 2.24, O119 2.29, 11 C at 2.32 to 2.70", "C154": "H155 1.09, H157 1.10, H156 1.10, Zr127 2.32", "O159": "C158 1.42, Zr103 2.23, Zr127 2.24"}, "hirshfeld_charges_e": {"O119": -0.35, "C154": -0.28, "O159": -0.31}, "gap_eV": {"r²SCAN+rVV10": 3.69, "HSE06-D3(BJ)": 4.52}, "dipole_e_Å": 0.34, "other_bonds_since_the_reactants": "Zr103–O159 and O119–Zr127 formed, and Zr103–O119 parted"}, {"state": "the path's start", "is": "a minimum", "energy_eV": -1.49, "lengths_Å": {"H126–C154": 2.14, "Zr127–O118": 2.23, "O118–H126": 0.97, "Zr127–C154": 2.4, "Zr127–O112": 3.94}, "other_bonds_since_the_reactants": "Zr105–O159 formed"}, {"state": "the saddle", "is": "a saddle", "energy_eV": -1.2, "lengths_Å": {"H126–C154": 1.47, "Zr127–O118": 2.11, "O118–H126": 1.16, "Zr127–C154": 2.69, "Zr127–O112": 3.76}, "angles_deg": {"O118–H126–C154": 170, "Zr127–C154–H126": 51, "H126–O118–Zr127": 73, "C154–Zr127–O118": 65}, "imaginary_wavenumber_per_cm": 1026, "stiff_vibrations_per_cm": [1464, 1473, 1779, 2951, 3043, 3099], "bonded_neighbours_Å": {"O112": "Zr101 2.08, Zr91 2.10, Zr105 2.17", "O118": "H126 1.16, Zr127 2.11, Zr98 2.18", "H126": "O118 1.16, Zr127 2.10", "Zr127": "H126 2.10, O118 2.11, O159 2.16, 11 C at 2.53 to 2.70", "C154": "H157 1.09, H156 1.10, H155 1.10, Zr127 2.69"}, "hirshfeld_charges_e": {"O112": -0.49, "O118": -0.4, "H126": 0.03, "C154": -0.24}, "gap_eV": {"r²SCAN+rVV10": 3.72, "HSE06-D3(BJ)": 4.54}, "dipole_e_Å": 0.5, "other_bonds_since_the_reactants": "Zr105–O159 formed, and Zr105–O118 parted"}, {"state": "the path's end", "is": "a minimum", "energy_eV": -3.1, "lengths_Å": {"H126–C154": 1.1, "Zr127–O118": 1.91, "O118–H126": 3.19, "Zr127–C154": 4.63, "Zr127–O112": 3.73}, "bonded_neighbours_Å": {"O112": "Zr101 2.09, Zr91 2.12, Zr105 2.18", "O118": "Zr127 1.91, Zr98 2.14", "H126": "C154 1.10", "Zr127": "O118 1.91, O159 2.09, 10 C at 2.53 to 2.69", "C154": "H156 1.09, H157 1.09, H155 1.09, H126 1.10"}, "hirshfeld_charges_e": {"O112": -0.49, "O118": -0.47, "H126": 0.03, "C154": -0.15}, "gap_eV": {"r²SCAN+rVV10": 3.55, "HSE06-D3(BJ)": 4.36}, "dipole_e_Å": 0.5, "other_bonds_since_the_reactants": "Zr105–O159 formed, and Zr105–O118 parted"}, {"state": "the surface after the step", "is": "a minimum", "lengths_Å": {"Zr127–O118": 1.91, "Zr127–O112": 3.77}, "bonded_neighbours_Å": {"O112": "Zr101 2.10, Zr91 2.11, Zr105 2.18", "O118": "Zr127 1.91, Zr98 2.13", "Zr127": "O118 1.91, O159 2.10, 10 C at 2.52 to 2.69"}, "hirshfeld_charges_e": {"O112": -0.49, "O118": -0.47}, "gap_eV": {"r²SCAN+rVV10": 3.54, "HSE06-D3(BJ)": 4.35}, "band_edges_from_the_vacuum_eV": {"r²SCAN+rVV10": {"highest_filled": -5.22, "lowest_empty": -1.68}, "HSE06-D3(BJ)": {"highest_filled": -5.63, "lowest_empty": -1.28}}, "dipole_e_Å": 0.5, "other_bonds_since_the_reactants": "Zr105–O159 formed, and Zr105–O118 parted"}, {"state": "the leaving gas", "is": "a molecule of CH₄", "lengths_Å": {"H126–C154": 1.09}, "bonded_neighbours_Å": {"H126": "C154 1.09", "C154": "H157 1.09, H155 1.09, H126 1.09, H156 1.09"}, "bader_charges_e": {"H126": 0.01, "C154": 0.01}, "hirshfeld_charges_e": {"H126": 0.04, "C154": -0.16}, "homo_lumo_gap_eV": {"r²SCAN+rVV10": 9.67, "HSE06-D3(BJ)": 10.15}}]}, "structures": {"about": "Positions in Å of the reacting groups and the atoms that hold them, with the vacuum along +z. The slab is periodic in its plane, so two bonded atoms may be printed a cell apart. The minima and saddles are r²SCAN+rVV10's.", "the path's start": "Zr91 1.53 1.78 14.03; Zr98 1.44 -1.64 14.29; Zr101 4.60 3.26 14.40; Zr105 4.36 -0.15 14.91; O112 3.33 1.76 15.10; O118 1.86 -0.53 16.16; H126 1.01 -0.06 16.16; Zr127 2.28 -0.24 18.33; C128 3.59 -1.91 19.78; C129 3.34 -2.68 18.61; C130 4.36 -3.32 17.73; C131 1.94 -2.81 18.51; C132 1.33 -2.20 19.64; C133 2.36 -1.65 20.43; H134 4.57 -1.66 20.17; H135 4.72 -2.64 16.95; H136 3.92 -4.21 17.26; H137 5.21 -3.66 18.31; H138 1.42 -3.33 17.71; H139 0.27 -2.17 19.85; H140 2.23 -1.15 21.38; C141 3.16 1.52 20.00; C142 3.32 2.21 18.78; C143 4.56 2.79 18.19; C144 2.04 2.37 18.21; C145 1.08 1.88 19.12; C146 1.76 1.33 20.22; H147 3.95 1.26 20.69; H148 5.43 2.67 18.85; H149 4.41 3.87 18.03; H150 4.81 2.33 17.23; H151 1.84 2.87 17.27; H152 0.01 1.93 19.00; H153 1.30 0.91 21.10; C154 -0.09 -0.39 17.97; H155 -0.50 0.38 17.29; H156 -0.32 -1.36 17.51; H157 -0.69 -0.30 18.88; C158 5.36 -0.10 17.97; O159 4.20 -0.12 17.16; H160 5.78 -1.10 18.11; H161 5.14 0.30 18.96; H162 6.13 0.56 17.54", "the saddle": "Zr91 1.54 1.77 14.05; Zr98 1.42 -1.60 14.30; Zr101 4.61 3.27 14.39; Zr105 4.38 -0.14 14.87; O112 3.36 1.76 15.10; O118 1.79 -0.42 16.10; H126 0.78 -0.31 16.67; Zr127 2.28 -0.18 18.14; C128 3.41 -1.90 19.71; C129 3.33 -2.63 18.50; C130 4.46 -3.25 17.74; C131 1.96 -2.76 18.20; C132 1.20 -2.20 19.25; C133 2.10 -1.67 20.19; H134 4.33 -1.64 20.23; H135 4.82 -2.62 16.93; H136 4.13 -4.21 17.32; H137 5.30 -3.47 18.40; H138 1.58 -3.26 17.32; H139 0.12 -2.20 19.32; H140 1.84 -1.20 21.13; C141 3.08 1.53 19.92; C142 3.33 2.23 18.72; C143 4.61 2.81 18.21; C144 2.09 2.44 18.08; C145 1.07 1.95 18.92; C146 1.67 1.36 20.05; H147 3.82 1.23 20.65; H148 5.44 2.66 18.91; H149 4.49 3.88 18.05; H150 4.90 2.36 17.25; H151 1.94 2.95 17.14; H152 0.00 2.02 18.74; H153 1.16 0.93 20.90; C154 -0.36 -0.28 17.60; H155 -0.96 0.51 17.13; H156 -0.77 -1.25 17.29; H157 -0.55 -0.18 18.67; C158 5.37 -0.09 18.00; O159 4.21 -0.10 17.18; H160 5.78 -1.10 18.12; H161 5.14 0.30 18.99; H162 6.14 0.56 17.57", "the path's end": "Zr91 1.54 1.77 14.05; Zr98 1.40 -1.57 14.35; Zr101 4.61 3.26 14.39; Zr105 4.42 -0.15 14.85; O112 3.37 1.74 15.12; O118 1.62 -0.46 16.16; H126 -1.35 -0.64 17.31; Zr127 2.34 -0.48 17.93; C128 3.15 -2.43 19.51; C129 3.28 -2.98 18.20; C130 4.54 -3.51 17.58; C131 1.99 -3.04 17.65; C132 1.06 -2.55 18.60; C133 1.79 -2.20 19.76; H134 3.97 -2.28 20.20; H135 4.93 -2.84 16.80; H136 4.35 -4.50 17.14; H137 5.32 -3.66 18.32; H138 1.77 -3.39 16.65; H139 -0.02 -2.48 18.47; H140 1.37 -1.84 20.69; C141 2.61 1.07 20.05; C142 3.03 1.89 18.98; C143 4.35 2.57 18.78; C144 1.92 2.09 18.13; C145 0.81 1.42 18.68; C146 1.23 0.78 19.87; H147 3.23 0.73 20.87; H148 5.09 2.26 19.52; H149 4.22 3.65 18.87; H150 4.75 2.37 17.78; H151 1.93 2.67 17.22; H152 -0.20 1.42 18.29; H153 0.60 0.22 20.54; C154 -2.28 -0.24 17.73; H155 -2.52 0.71 17.27; H156 -3.07 -0.97 17.56; H157 -2.14 -0.10 18.81; C158 5.37 -0.26 18.08; O159 4.27 -0.19 17.18; H160 5.81 -1.26 18.09; H161 5.04 -0.01 19.10; H162 6.14 0.47 17.80"}, "run_times": ["search for the step's paths with the learned potential PET-MAD and D3(BJ) (162 atoms): 12,713 s on 16 vCPUs (AMD EPYC).", "first guesses at the step's saddles with the learned potential PET-MAD and D3(BJ) (162 atoms): 950 s on 16 vCPUs (AMD EPYC).", "searches for saddles and their ends with a learned potential, and not DFT, 3 runs (162 atoms): 41 to 475 s each on one shared H100.", "turning groups about their bonds, with no energies: 3 s on 4 vCPUs (AMD EPYC).", "relaxations with a learned potential, and not DFT, 2 runs (157 to 162 atoms): 46 to 74 s each on one shared H100.", "checks of the proposed structures with the learned potential PET-MAD and D3(BJ), 2 runs (162 atoms): 95 to 511 s each on 8 vCPUs (AMD EPYC).", "r²SCAN+rVV10 relaxation in VASP, with the learned potential PET-MAD choosing the steps, 11 runs (126 to 162 atoms): 531 to 1,907 s each on 32 vCPUs (AMD EPYC, Intel Xeon).", "r²SCAN+rVV10 single point in VASP, after a rough start in RPBE, 14 runs (126 to 162 atoms): 355 to 606 s each on 32 vCPUs (AMD EPYC, Intel Xeon).", "r²SCAN+rVV10 relaxation of a molecule in VASP, with the learned potential PET-MAD choosing the steps, 3 runs (5 to 36 atoms): 100 to 4,364 s each on 8 vCPUs (AMD EPYC).", "r²SCAN+rVV10 single point of a molecule in VASP, after a rough start in RPBE, 3 runs (5 to 36 atoms): 113 to 343 s each on 8 vCPUs (AMD EPYC, Intel Xeon).", "r²SCAN+rVV10 search for saddles and their ends in VASP, with the learned potential PET-MAD choosing the steps (162 atoms): 10,941 s on 32 vCPUs (AMD EPYC).", "search for the lowest product with the learned potential PET-MAD and D3(BJ) (162 atoms): 1,109 s on 16 vCPUs (AMD EPYC).", "rev-vdW-DF2 single point in VASP, after a rough start in RPBE, 6 runs (126 to 162 atoms): 282 to 610 s each on 16 vCPUs (AMD EPYC, Intel Xeon).", "RPBE single point in VASP, after a rough start in RPBE, 6 runs (126 to 162 atoms): 280 to 564 s each on 16 vCPUs (AMD EPYC, Intel Xeon).", "HSE06-D3(BJ) single point in VASP, after a rough start in RPBE, 6 runs (126 to 162 atoms): 1,284 to 2,004 s each on 32 vCPUs (AMD EPYC, Intel Xeon).", "rev-vdW-DF2 single point of a molecule in VASP, after a rough start in RPBE, 2 runs (5 to 36 atoms): 45 to 2,372 s each on 8 vCPUs (AMD EPYC, Intel Xeon).", "RPBE single point of a molecule in VASP, after a rough start in RPBE, 2 runs (5 to 36 atoms): 27 to 488 s each on 8 vCPUs (AMD EPYC).", "HSE06-D3(BJ) single point of a molecule in VASP, after a rough start in RPBE, 2 runs (5 to 36 atoms): 24 to 182 s each on 8 vCPUs (AMD EPYC).", "r²SCAN+rVV10 force constants by finite differences in VASP, 5 runs (126 to 162 atoms): 4,710 to 23,432 s each on 32 vCPUs (AMD EPYC, Intel Xeon).", "r²SCAN+rVV10 force constants by finite differences in VASP, 2 runs (5 to 36 atoms): 713 to 4,152 s each on 8 vCPUs (AMD EPYC)."]}